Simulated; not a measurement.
{"formula": "Mg2HgTe3", "space_group": "Cc", "property": "effective masses", "method": {"name": "r²SCAN+rVV10 without spin–orbit coupling or phonons, as the bare bands' conductivity masses, averaged over each edge's carriers at 300 K", "program": "The DFT code and BoltzTraP2 26.3.1", "known_error": "In our tests against HSE06 with spin–orbit coupling, r²SCAN's mean masses were 8% off for the electrons of 12 semiconductors and 13% off for the holes of nine, which were mostly too light."}, "notes": ["A carrier's mass is the harmonic mean over directions.", "The distance to the next band is the least at one k-point, among the states within 0.1 eV of the edge.", "Spin–orbit coupling on its heavy atoms can change the masses markedly.", "The remaining notes are on the crystal's structure and ground state.", "The gap in r²SCAN+rVV10 is typically 20 to 30% too narrow, by our tests.", "With spin–orbit coupling a gap in r²SCAN+rVV10 is usually too narrow, so it needn't be nearer the real one than the gap without."], "structure": {"cell": {"a": 7.917, "b": 13.709, "c": 7.936, "beta": 109.59}, "sites": [["Mg", "4a", 0, 0.0827, 0], ["Mg", "4a", 0.0044, 0.2496, 0.5006], ["Hg", "4a", 0.0025, 0.4159, 0.9991], ["Te", "4a", 0.3739, 0.0854, 0.1207], ["Te", "4a", 0.3771, 0.253, 0.6286], ["Te", "4a", 0.3832, 0.4161, 0.128]], "relaxed_in": "r²SCAN+rVV10", "starting_structure": "a calculated one from the Alexandria database"}, "values": {"electron_mass_mₑ": 0.18, "electron_masses_by_direction_mₑ": {"at 2° from [101]": 0.17, "along b": 0.19, "at 2° from [10−1]": 0.2}, "electron_density_of_states_mass_mₑ": 0.17, "effective_density_of_conduction_states_at_300_K_per_cm3": 1.8e+18, "conduction_bottom_at": "Γ", "distance_to_the_next_conduction_band_eV": 0.52, "hole_mass_mₑ": 0.8, "hole_masses_by_direction_mₑ": {"at 10° from the normal to the ab plane": 0.54, "at 10° from a": 0.92, "along b": 1.2}, "hole_density_of_states_mass_mₑ": 2.0, "effective_density_of_valence_states_at_300_K_per_cm3": 7.2e+19, "valence_top_at": "Γ", "distance_to_the_next_valence_band_eV": 0.0}, "ground_state": {"method": "r²SCAN+rVV10", "program": "dft", "energy_above_hull_meV_per_atom": 12, "magnetic_order": "none"}, "run_times": {"this_property": ["r²SCAN+rVV10 single point with band energies, 6 runs (12 atoms, 3×3×3 k-mesh): from 13 s (bands at 46 k-points) to 41 s (bands at 320 k-points) on 16 vCPUs (AMD EPYC), summing to 3.0 min.", "BoltzTraP2, band interpolation and Boltzmann transport (12 atoms, 5 bands, 822 irreducible k-points): 28 s on 4 vCPUs (AMD EPYC).", "Together these used 50 vCPU-minutes."]}}